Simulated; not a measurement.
{"formula": "Ge4Se3S", "space_group": "P-1", "property": "a dopant's or impurity's charge states, levels and formation energy", "of": {"defect": "Y on Ge's site", "site": ["Ge", "2i", 0.2418, 0.616, 0.6208]}, "series": ["Guests on Ge's site in Ge4Se3S (P-1)", "Y on Ge's site in different crystals"], "results": {"r²SCAN+rVV10": {"method": {"name": "r²SCAN+rVV10 supercell at one k-point, searched from several starting structures in PBEsol, corrected for its size, and set against HSE06's band edges, with the energies of the states that are stable or nearly so from a larger supercell of 144 atoms at four k-points", "program": "VASP 6.6.1 for the supercells and the alignment of the band edges, and our DFT code for the host's permittivities, gap in HSE06 and competing phases, with our own scripts for the search, the relaxations and the size correction", "known_error": "As it's run here, 16 levels of single donors were 0.12 eV from measured ones on average, or 39% of their mean depth. It gave no value for 4 more, which may be the harder ones. The tests of the method as it's run here weren't blind: the calculation, and our rules for which values count, were refined after results on those cases had been seen, though nothing was fitted to them. With earlier builds and no larger supercell, a blind test missed our pass mark on 20 donors, whose depths were 0.15 eV from measured ones on average (75% of the mean depth). Formation energies were checked only for 8 interstitial 3d metals in Si, and were 0.43 eV (16%) from measured ones on average, and mostly too low.", "formation_energies": "They are VASP's, all lowered by 0.02 eV, which is our DFT code's difference from it on single points at a charge of +1, each with its own elements. That is because VASP's PAW files here are lighter."}, "values": {"host_band_gap_in_HSE06_eV": 1.46, "stable_charges": [1, 0], "further_charges_may_be_stable": true, "transition_levels": [{"charges": "+1/0", "rests_on": "a hydrogen-like model with r²SCAN's band mass", "above_valence_band_eV": 1.44, "below_conduction_band_eV": 0.01, "kind": "shallow donor"}], "formation_energy_with_fermi_level_at_valence_band_top_eV": {"+1": 0.6, "0": 2.04}, "formation_energy_with_fermi_level_in_mid_gap_eV": 1.33, "growth_for_these_energies": {"favours_the_defect": "most", "chemical_potentials_from_elements_at_0_K_eV": {"Y": -5.18, "Ge": 0.0}, "in_equilibrium_with": ["the phases into which the crystal would decompose, in its place", "elemental Ge", "solid GeS₂ from the Materials Project", "solid Y₂S₃ from the Materials Project"]}}, "bader_charges": {"method": "Bader's partition of r²SCAN+rVV10's density in our DFT code, on VASP's structures and spins, in units of e. They are usually much smaller than formal charges.", "by_the_cell's_charge": {"+1": {"guest": 1.95, "atom_that_it_replaces": 0.74, "nearest_neighbours": [{"element": "Ge", "count": 2, "mean_charge": 0.61, "in_the_perfect_crystal": 0.74}, {"element": "Se", "count": 4, "mean_charge": -0.79, "in_the_perfect_crystal": -0.68}, {"element": "S", "count": 2, "mean_charge": -0.96, "in_the_perfect_crystal": -0.86}]}}}, "second_code": {"method": "Our DFT code repeated the stable states in r²SCAN+rVV10 as single points on VASP's structures and spins, with its own PAW files and its own energies of the elements. It then searched each for a lower electronic state, with the spin free and the atoms held. The structures, the band edges, any change in a larger supercell and any hydrogen-like estimate are taken from the first calculation, so those aren't checked.", "formation_energy_from_the_elements_in_mid_gap": {"VASP_eV": -3.83, "dft_eV": -3.85, "difference_as_percent": -0.4}, "search_by_charge": {"+1": "It found no state more than 0.05 eV lower."}}}, "HSE06": {"method": {"name": "HSE06 supercell at one k-point, with the atoms relaxed from where r²SCAN+rVV10 left them after a search in PBEsol, and corrected for its size, with r²SCAN+rVV10's changes of energy in a larger supercell of 144 atoms at four k-points", "program": "Our DFT code, after the semilocal runs in VASP 6.6.1, with our own scripts for the search, the relaxations and the size correction", "known_error": "As it's run here, 19 levels of single donors were 0.10 eV from measured ones on average, or 32% of their mean depth. It gave no value for 1 more, which may be the harder ones. The tests of the method as it's run here weren't blind: the calculation, and our rules for which values count, were refined after results on those cases had been seen, though nothing was fitted to them. With an earlier build of VASP, no larger supercell and the atoms held, a blind test missed our pass mark on 20 donors, whose depths were 0.13 eV from measured ones on average (59% of the mean depth)."}, "values": {"host_band_gap_eV": 1.47, "stable_charges": [1, 0], "further_charges_may_be_stable": true, "transition_levels": [{"charges": "+1/0", "rests_on": "a hydrogen-like model with r²SCAN's band mass", "above_valence_band_eV": 1.45, "below_conduction_band_eV": 0.01, "kind": "shallow donor"}]}}, "DD-RSH-CAM": {"method": {"name": "DD-RSH-CAM supercell at one k-point, with the atoms relaxed from where r²SCAN+rVV10 left them after a search in PBEsol, and corrected for its size, with r²SCAN+rVV10's changes of energy in a larger supercell of 144 atoms at four k-points", "program": "Our DFT code, after the semilocal runs in VASP 6.6.1, with our own scripts for the search, the relaxations and the size correction", "known_error": "As it's run here, 20 levels of single donors were 0.15 eV from measured ones on average, or 50% of their mean depth, and mostly too deep. The tests of the method as it's run here weren't blind: the calculation, and our rules for which values count, were refined after results on those cases had been seen, though nothing was fitted to them. With an earlier build of VASP, no larger supercell and the atoms held, a blind test missed our pass mark on 17 donors, whose depths were 0.19 eV from measured ones on average (79% of the mean depth)."}, "values": {"host_band_gap_eV": 1.41, "stable_charges": [1, 0], "further_charges_may_be_stable": true, "transition_levels": [{"charges": "+1/0", "rests_on": "a hydrogen-like model with r²SCAN's band mass", "above_valence_band_eV": 1.4, "below_conduction_band_eV": 0.01, "kind": "shallow donor"}]}}}, "agreement": "The functionals r²SCAN+rVV10, HSE06 and DD-RSH-CAM agree that this defect can turn positive (a donor level), and that it is stable at a charge of +1 and 0. A level counts here however deep it is, and needn't dope the crystal. Further charges may be stable in each. The one level that can be compared is (+1/0): r²SCAN+rVV10, HSE06 and DD-RSH-CAM make it shallow by the same hydrogen-like model, and differ by under 1% of the gap. These results aren't independent: the hybrids start from r²SCAN+rVV10's structures and spins, or from each other's, and try no other charge, and r²SCAN+rVV10 takes HSE06's band edges.", "formation_energy_from_the_elements_in_mid_gap": {"about": "The guest comes from its element at 0 K, and any atom that it replaces returns to its own, so no compound limits their chemical potentials. The Fermi level is in the middle of HSE06's gap, and each method has its own lowest charge there. The elements have r²SCAN's structures and magnetic orders in each method, but for weak moments and moves worth under 0.05 eV, and any change that r²SCAN found in a larger supercell is added in each. Unless it's noted otherwise, the r²SCAN and rev-vdW-DF2 values are VASP's, shifted by our DFT code's difference from it on single points in r²SCAN. The HSE06 value comes from the same code and supercells as its levels, with no dispersion forces. The rev-vdW-DF2 value comes from single points in VASP on r²SCAN's structures and spins, at each charge within 0.5 eV of the lowest in r²SCAN. HSE06's and rev-vdW-DF2's formation energies haven't been checked against measurements. HSE06's value rests on elemental Y, and a hybrid is poorly suited to a metal with partly filled d bands.", "r²SCAN+rVV10": {"program": "VASP, shifted towards our DFT code", "charge": 1, "energy_eV": -3.85}, "HSE06": {"program": "our DFT code", "charge": 1, "energy_eV": -3.8, "by_charge_with_fermi_level_at_valence_band_top_eV": {"+1": -4.53}}, "rev-vdW-DF2": {"program": "VASP, shifted towards our DFT code", "charge": 1, "energy_eV": -3.21}, "agreement": {"on_the_sign": "they agree", "spread_eV": 0.64, "spread_as_percent_of_the_mean_size": 18}}, "explaining_quantities": {"about": "These are for the first supercell, and the charges that came out stable, except those whose energy is only an estimate. Each functional relaxes from the last one's structure, and stops once it's predicted to gain under 8 meV more (16 in r²SCAN, after its first step), so distances may be a few hundredths of an Å off its own minimum, or still the last one's. One k-point can split bonds that should be equal, by as much as 6% for a soft centre in a narrow gap, and so a splitting of that size doesn't show a real distortion. A guest's move off its site may be false too. Orbitals are Kohn–Sham ones at the supercell's one k-point, which misses the band edges, and count from that functional's own valence-band top with no correction for the cell's charge, so they aren't transition levels. The nearest atoms needn't all be bonded.", "host_band_edges_on_r²SCAN+rVV10's_structure_with_the_mean_potentials_aligned": {"r²SCAN+rVV10": {"valence_band_top_eV": 0.0, "conduction_band_bottom_eV": 1.1}, "HSE06": {"valence_band_top_eV": -0.16, "conduction_band_bottom_eV": 1.3}}, "host_static_permittivity_in_r²SCAN_principal_values": [17.0, 17.6, 21.9], "r²SCAN+rVV10": {"moments_and_shares": "within VASP's atomic spheres", "nearest_atoms_of_the_replaced_atom_Å": {"S": [2.44], "Se": [2.57, 2.59]}, "by_charge": {"+1": {"nearest_atoms_Å": {"S": [2.77, 3.05], "Se": [2.88, 2.88, 3.07, 3.18], "Ge": [3.11, 3.12]}, "guest_off_its_site_Å": 0.5, "largest_move_of_a_host_atom_Å": 0.22, "the_cell's_moment_μB": 0, "highest_filled_orbital": {"eV": -0.19, "percent_on_the_guest": 1}, "lowest_empty_orbital": {"eV": 1.21, "percent_on_the_guest": 4}}}}, "HSE06": {"moments_and_shares": "Hirshfeld's and Voronoi's, in our DFT code", "nearest_atoms_of_the_replaced_atom_Å": {"S": [2.43], "Se": [2.57, 2.57]}, "by_charge": {"+1": {"nearest_atoms_Å": {"S": [2.74, 3.07], "Se": [2.84, 2.86, 3.07, 3.17], "Ge": [3.15, 3.15]}, "guest_off_its_site_Å": 0.46, "largest_move_of_a_host_atom_Å": 0.22, "the_cell's_moment_μB": 0, "highest_filled_orbital": {"eV": -0.2, "percent_on_the_guest": 1}, "lowest_empty_orbital": {"eV": 1.57, "percent_on_the_guest": 2}}}}, "DD-RSH-CAM": {"moments_and_shares": "Hirshfeld's and Voronoi's, in our DFT code", "nearest_atoms_of_the_replaced_atom_Å": {"S": [2.43], "Se": [2.57, 2.58]}, "by_charge": {"+1": {"nearest_atoms_Å": {"S": [2.74, 3.06], "Se": [2.84, 2.86, 3.07, 3.17], "Ge": [3.15, 3.15]}, "guest_off_its_site_Å": 0.46, "largest_move_of_a_host_atom_Å": 0.22, "the_cell's_moment_μB": 0, "highest_filled_orbital": {"eV": -0.18, "percent_on_the_guest": 1}, "lowest_empty_orbital": {"eV": 1.53, "percent_on_the_guest": 2}}}}}, "structure": {"host": {"relaxed_in": "r²SCAN+rVV10", "relaxed_by": "our DFT code", "cell": {"a": 5.879, "b": 5.879, "c": 11.485, "alpha": 101.76, "beta": 102.22, "gamma": 100.71}, "sites": [["Ge", "2i", 0.1277, 0.246, 0.1248], ["Ge", "2i", 0.2418, 0.616, 0.6208], ["Ge", "2i", 0.2437, 0.8702, 0.3798], ["Ge", "2i", 0.3627, 0.2547, 0.8678], ["Se", "2i", 0.2075, 0.697, 0.1512], ["Se", "2i", 0.2975, 0.8064, 0.8498], ["Se", "2i", 0.3033, 0.2989, 0.3545], ["S", "2i", 0.1889, 0.2112, 0.6502]], "starting_structure": "an ordered model of a disordered alloy, made by putting other elements into a structure from the Materials Project or the Crystallography Open Database and relaxing it with the learned potential PET-OMat"}, "defect_in_r²SCAN+rVV10": {"supercell_vectors_Å": [[-11.759, 0.017, -0.021], [3.539, -2.952, -10.849], [-3.71, -11.548, 0.007]], "the_16_nearest_atoms_from_the_guest_by_charge_Å": {"+1": [["S", 0.22, -2.7, 0.58], ["Se", 2.82, 0.22, 0.56], ["Se", -0.11, 0.13, 2.88], ["S", -0.68, 2.89, 0.7], ["Se", -2.99, 0.11, 0.67], ["Ge", -1.77, -0.92, -2.39], ["Ge", 0.57, 1.91, -2.39], ["Se", 1.58, -1.3, -2.44], ["S", -1.81, 1.49, -2.68], ["Ge", -2.13, -3.14, 0.33], ["Ge", 2.8, 2.74, 0.34], ["Ge", -3.1, 2.64, 0.36], ["Ge", -0.24, 2.64, 3.14], ["Ge", -2.6, -0.25, 3.23], ["Ge", 0.7, -3.0, 2.95], ["Ge", 3.22, -0.17, 3.06]]}}}, "notes": {"on all the methods": ["Charges from +1 to −1 were calculated, in a supercell of 64 atoms whose images lie 11.8 Å apart. There, at one mean-value k-point, away from Γ, VASP relaxed 37 defect structures with PBEsol, and then, with r²SCAN+rVV10, the best at each charge that the defect held. A relaxation stops, often at its first step in the second functional, once it is predicted to gain under 4 meV more in the first or 8 meV in the second (16 after its first step), and that gain is counted. One that runs out of steps may have up to 50 meV left. The size correction (after Kumagai and Oba) uses a static permittivity of 17 to 22 by axis. Of the structures in PBEsol, 4 began from random distortions on the reported site, at a charge of +1. Where PBEsol left other forms near the best there, the lowest few were relaxed in r²SCAN+rVV10 too. That stage found no clearly lower state that is counted. Each of three sites of Ge had its own search through the charges. The numbers here are for the site Ge2, on which the defect costs least in r²SCAN+rVV10, to within 0.05 eV, at a charge of +1. Of the four sites that Ge has, only three were calculated.", "At a charge of −1 the extra electrons spread widely from each of the search's usual starting structures that settled in PBEsol, whose conduction band lies too low. So four distorted starting structures were relaxed again at a k-point where that band lies 0.48 eV higher. None gave a settled structure with those electrons localised in the gap. A DX centre isn't ruled out.", "The levels on the other sites are only for information, and are from r²SCAN+rVV10's energies in the first supercell, counted from HSE06's valence-band top. On Ge3 it costs 0.07 eV more in mid-gap, and has (+1/0) shallow, about 0.011 eV from the conduction-band bottom by a hydrogen-like model. On Ge1 it costs 0.06 eV more in mid-gap, and has (+1/0) shallow, about 0.011 eV from the conduction-band bottom by a hydrogen-like model.", "Only the nearest neighbours are listed, so longer bonds may be left out.", "An element's sites are numbered in the order in which the structure lists them.", "Every value leaves out spin–orbit coupling, which in r²SCAN+rVV10 hardly changes the host's gap.", "The host was relaxed with its symmetry kept. On a coarser k-mesh that both codes took, VASP's gap with the supercell's PAW files differs from our DFT code's in HSE06 by −0.006 eV (−0.4%), and in DD-RSH-CAM by +0.026 eV (+1.8%).", "DD-RSH-CAM's share of exact exchange comes from the electronic permittivity in r²SCAN, and wasn't made self-consistent. Fitted to the screening in the random-phase approximation on r²SCAN's bands, its inverse range is 1.24 Å⁻¹.", "The search can still miss a lower structure. In 91 settled defects of a random sample, twelve further random starting structures at each charge that they held lowered the least energy at some Fermi level by over 0.1 eV in 11, in r²SCAN's first supercell. The median of those falls was 0.4 eV (17% of the gap), and the largest 1.9 eV. Counting unstable charges too, 27 of 424 states fell by over 0.1 eV. This record's values include no such further random structures.", "To scale any error here, 0.1 eV is 6.9% of this crystal's gap in HSE06. The tests and other runs of ours that the methods' notes cite mostly used earlier builds of the programs."], "on r²SCAN+rVV10": ["Aligned by the mean electrostatic potential, HSE06's valence-band top lies 0.16 eV below r²SCAN+rVV10's, and its conduction-band bottom 0.19 eV above r²SCAN+rVV10's, whose gap is 1.10 eV with the supercell's settings. Unless it is said below, a deep level stays put while those edges move, so its depth changes by that edge's shift.", "With r²SCAN+rVV10, VASP also relaxed the states that are stable or nearly so in a larger supercell, of 144 atoms whose images lie 15.6 Å apart, and corrected them likewise. That changed their energies by −0.05 eV at +1. In that cell they and the perfect crystal were last relaxed with four k-points in place of one, which by itself changed their energies by up to 0.03 eV. The results include those changes, while the structures are the first cell's. Any other charge takes the change of the nearest one that was repeated. Counting from the valence-band top, the first cell alone gave (+1/0) shallow, about 0.011 eV from the conduction-band bottom by a hydrogen-like model.", "The level (+1/0) is shallow: no deeper state of its electron was found by a search that began in PBEsol, and a hydrogen-like model with a calculated band mass of 0.28 free-electron masses binds it by roughly 0.011 eV.", "At a charge of +1, it has 2 S at 2.77 to 3.05 Å, 4 Se at 2.88 to 3.18 Å and 2 Ge at 3.11 Å, where Ge had 1 S at 2.44 Å and 3 Se at 2.56 to 3.37 Å, and lies 0.5 Å off the site.", "These energies put the crystal 31 meV per atom above its competing phases of other formulas, so it is taken as level with them, which narrows the chemical potentials' range or fixes them.", "The supercell's shape and volume were held, and the strain around this Y reaches its images, so the formation energies may be too high or too low.", "The chemical potentials rest on energies at 0 K in r²SCAN+rVV10, by our DFT code, of the elements, the host and any competing phases, each relaxed within its symmetry and searched for lower magnetic states in small cells. Those phases were picked from lists of known and predicted crystals by earlier calculations and learned potentials' estimates, so one may have been missed. Unmeasured cells that seem to be only the host with a little of the guest weren't counted."], "on HSE06": ["Our DFT code then relaxed the perfect cell and two of the defect's structures in HSE06, on the same lattice but without dispersion forces. The perfect cell's atoms moved by up to 0.02 Å, which gained 0.02 eV, and the defect's structures were given the same moves beforehand. The valence-band top and the gap of 1.47 eV are HSE06's by our DFT code for the crystal's own cell, whose atoms were relaxed likewise, but on a k-mesh and with its symmetry kept. That widened the gap by 0.01 eV.", "At each structure's end our DFT code searched for a lower electronic state, with the net spin free. The atoms were held in that search, so it can miss a state that is lower only once they have moved. For the states that count it found none more than 0.03 eV lower.", "With r²SCAN+rVV10, VASP also relaxed the states that are stable or nearly so in a larger supercell, of 144 atoms whose images lie 15.6 Å apart, and corrected them likewise. That changed their energies by −0.05 eV at +1. In that cell they and the perfect crystal were last relaxed with four k-points in place of one, which by itself changed their energies by up to 0.03 eV. HSE06 wasn't run in that cell, and its energies at those charges are given the same changes. Any other charge takes the change of the nearest one that was repeated.", "As the Fermi level rises through the gap, the defect's charge goes from +1 to 0. (+1/0) is shallow: no deeper state of its electron was found, and a hydrogen-like model with a calculated band mass of 0.28 free-electron masses binds it by roughly 0.011 eV. No negative state was found to be stable in the gap.", "Counting from the valence-band top, the study from r²SCAN+rVV10's energies, in HSE06's gap of 1.46 eV on r²SCAN's structure, has (+1/0) shallow, about 0.011 eV from the conduction-band bottom by a hydrogen-like model.", "At a charge of +1, it has 2 S at 2.74 to 3.07 Å, 4 Se at 2.84 to 3.17 Å and 2 Ge at 3.15 Å, where Ge had 1 S at 2.44 Å and 3 Se at 2.55 to 3.37 Å, and lies 0.5 Å off the site.", "In HSE06 some of the charge is in a band at a charge of 0, so that state is left out.", "The defect's own relaxation in HSE06 gained 0.03 eV at +1.", "These further numbers aren't settled. A state at a charge of 0 isn't counted, since some of the charge is in a band. If it is counted, then by HSE06's own states, at +1 and 0, (+1/0) lies 0.08 eV below the conduction-band bottom. The energy of so spread an electron depends on the cell. At its one k-point, the perfect crystal's lowest empty level lies 0.14 eV above the conduction-band bottom, and the electron gains up to 0.09 eV by exchange with itself.", "A shallow level's depth isn't the hybrid's own, since the model takes the mass and permittivity that the study in r²SCAN used."], "on DD-RSH-CAM": ["Our DFT code then relaxed the perfect cell and two of the defect's structures in DD-RSH-CAM, on the same lattice but without dispersion forces. The perfect cell's atoms moved by up to 0.02 Å, which gained 0.01 eV, and the defect's structures were given the same moves beforehand. The valence-band top and the gap of 1.41 eV are DD-RSH-CAM's by our DFT code for the crystal's own cell, whose atoms were relaxed likewise, but on a k-mesh and with its symmetry kept. That hardly changed the gap. DD-RSH-CAM's share of exact exchange falls from 100% at short range to 8% at long range, which is the inverse of the crystal's electronic permittivity, and is half way between at 0.4 Å.", "At each structure's end our DFT code searched for a lower electronic state, with the net spin free. The atoms were held in that search, so it can miss a state that is lower only once they have moved. For the states that count it found none more than 0.03 eV lower.", "With r²SCAN+rVV10, VASP also relaxed the states that are stable or nearly so in a larger supercell, of 144 atoms whose images lie 15.6 Å apart, and corrected them likewise. That changed their energies by −0.05 eV at +1. In that cell they and the perfect crystal were last relaxed with four k-points in place of one, which by itself changed their energies by up to 0.03 eV. DD-RSH-CAM wasn't run in that cell, and its energies at those charges are given the same changes. Any other charge takes the change of the nearest one that was repeated.", "As the Fermi level rises through the gap, the defect's charge goes from +1 to 0. (+1/0) is shallow: no deeper state of its electron was found, and a hydrogen-like model with a calculated band mass of 0.28 free-electron masses binds it by roughly 0.011 eV. No negative state was found to be stable in the gap.", "Counting from the valence-band top, the study from r²SCAN+rVV10's energies, in HSE06's gap of 1.5 eV, has (+1/0) shallow, about 0.011 eV from the conduction-band bottom by a hydrogen-like model.", "At a charge of +1, it has 2 S at 2.74 to 3.06 Å, 4 Se at 2.84 to 3.17 Å and 2 Ge at 3.15 Å, where Ge had 1 S at 2.44 Å and 3 Se at 2.56 to 3.36 Å, and lies 0.5 Å off the site.", "In DD-RSH-CAM some of the charge is in a band at a charge of 0, so that state is left out.", "The defect's own relaxation in DD-RSH-CAM gained 0.03 eV at +1.", "These further numbers aren't settled. A state at a charge of 0 isn't counted, since some of the charge is in a band. If it is counted, then by DD-RSH-CAM's own states, at +1 and 0, (+1/0) lies 0.12 eV below the conduction-band bottom. The energy of so spread an electron depends on the cell. At its one k-point, the perfect crystal's lowest empty level lies 0.14 eV above the conduction-band bottom, and the electron gains up to 0.13 eV by exchange with itself.", "A shallow level's depth isn't the hybrid's own, since the model takes the mass and permittivity that the study in r²SCAN used."]}, "run_times": ["HSE06 single point, with a search for lower states, in our DFT code (64 atoms): 350 s on 8 vCPUs (Intel Xeon).", "HSE06 relaxation, with a search for lower states, in our DFT code, 3 runs (64 atoms): 213 to 911 s each on 8 vCPUs (AMD EPYC, Intel Xeon).", "HSE06 band edges of the host in our DFT code (16 atoms): 18 s on 16 vCPUs (AMD EPYC).", "HSE06 relaxation of the host's own cell in our DFT code (16 atoms): 236 s on 8 vCPUs (Intel Xeon).", "HSE06 band edges of the host in our DFT code (16 atoms): 35 s on 8 vCPUs (AMD EPYC).", "DD-RSH-CAM single point, with a search for lower states, in our DFT code (64 atoms): 487 s on 8 vCPUs (Intel Xeon).", "DD-RSH-CAM relaxation, with a search for lower states, in our DFT code, 3 runs (64 atoms): 459 to 674 s each on 8 vCPUs (AMD EPYC, Intel Xeon).", "DD-RSH-CAM band edges of the host in our DFT code (16 atoms): 32 s on 16 vCPUs (AMD EPYC).", "DD-RSH-CAM relaxation of the host's own cell in our DFT code (16 atoms): 495 s on 8 vCPUs (Intel Xeon).", "DD-RSH-CAM band edges of the host in our DFT code (16 atoms): 177 s on 8 vCPUs (Intel Xeon).", "HSE06 single point of a reference in our DFT code, 2 runs (2 atoms): 16 to 20 s each on 8 vCPUs (AMD EPYC).", "r²SCAN+rVV10 single point, with a search for lower states, in our DFT code, 2 runs (64 atoms): 90 to 228 s each on 8 vCPUs (AMD EPYC, Intel Xeon).", "r²SCAN+rVV10 single point of a reference in our DFT code, 2 runs (2 atoms): 3 to 9 s each on 8 vCPUs (AMD EPYC)."]}